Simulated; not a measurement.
{"formula": "ErPO4", "space_group": "I4_1/amd", "property": "the electronic and static permittivities, Born charges and optical vibrations at Γ", "method": {"name": "the dielectric response, starting from the crystal as relaxed in BLYP", "program": "our DFT code", "run_in": "BLYP", "as_run": ["Our DFT code calculated the response to a field and the vibrations at Γ by perturbation theory in BLYP, for the relaxed crystal."], "by_quantity": ["birefringence: BLYP, of the electrons alone, at long wavelengths; in size", "refractive index: BLYP, of the electrons alone, at long wavelengths"], "in_general": "Perturbation theory gives the electronic permittivity and, except in most magnets, the Born charges. Where it can't take the ground state's functional, another stands in. Harmonic vibrations give the ions' part. Against measurements, r²SCAN's electronic permittivity was typically 5% off (HSE06's 2%), at worst 31% high or 66% low, and the top frequency 3%. Across 120 crystals, r²SCAN's static permittivity was typically 4% off below 20, and 21% above. Our DFT code gives the electrons' response and force constants. A repeat uses VASP. Our own scripts take slopes where runs give only forces or Berry phases, impose symmetry and sum rules, find the modes, and apply Gonze and Lee's formulas.", "caveats": ["Our PAW files hold the 4f electrons of Er in the core, as those of a trivalent ion, so its 4f moments and levels are left out unless a method treats that shell by name."]}, "notes": ["Our DFT code calculated the response to a field and the vibrations at Γ by perturbation theory in BLYP, for the relaxed crystal."], "values": {"electronic_permittivity": 3.22, "static_permittivity": 9.5, "refractive_index": 1.793, "birefringence": 0.112, "lowest_optical_vibration_at_Γ_in_cm⁻¹": 126, "highest_vibration_at_Γ_without_the_longitudinal_shift_in_cm⁻¹": 993, "highest_vibration_at_Γ_with_the_longitudinal_shift_in_cm⁻¹": 1120}, "structure": {"origin_choice": 2, "cell": {"a": 6.969, "c": 6.07}, "sites": [["Er", "4a", 0, 0.75, 0.125], ["P", "4b", 0, 0.25, 0.375], ["O", "16h", 0, 0.0758, 0.2136]], "relaxed_in": "BLYP", "starting_structure": "a measured one from the Crystallography Open Database"}, "notes_on_the_results": {"notes": ["Electronic permittivity ε∞, with the ions held: 3.08 in the plane of a and b and 3.49 along c, with a mean of 3.22. Well below the gap and above the vibrations, the mean gives a refractive index of 1.793, and the birefringence is 0.112, with the higher index for a field along c.", "Born charges in e, as means over directions: Er +3.93, P +3.70 (principal values +3.35, +3.35 and +4.42), O −1.91 (principal values −2.91, −1.78 and −1.03).", "Static permittivity, with the ions free and the cell held: 9.11 in the plane of a and b and 10.3 along c, with a mean of 9.52. Of the 6.30 that the ions add to the mean, 3.21 comes from the vibration at 180 cm⁻¹ (kinetic energy 47% O, 35% Er and 18% P), 1.87 from that at 246 cm⁻¹ (55% O, 35% Er and 10% P) and 0.57 from that at 921 cm⁻¹ (57% O and 43% P). The polar vibrations' mean frequency, weighted by what each adds and taken over inverse squares, is 218 cm⁻¹.", "Optical vibrations at Γ, without the longitudinal shift, run from 126 to 993 cm⁻¹, and number 33. The lowest one's kinetic energy is 86% Er, and the highest one's 60% O and 40% P. With the field that a long polar wave brings, the highest frequency in any direction is 1120 cm⁻¹, and that vibration's kinetic energy is 52% O and 48% P."]}, "run_times": {"this_calculation": ["Our DFT code, BLYP DFPT Γ-point phonons, permittivity and Born charges with their ground state (12 atoms, 4×4×4 k-mesh): 2.0 min on 4 vCPUs (Intel Xeon)."]}}